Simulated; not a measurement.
{"formula": "LaAg3F6", "space_group": "P2_1/c", "property": "effective masses", "method": {"name": "r²SCAN without spin–orbit coupling or phonons, as the bare bands' conductivity masses, averaged over each edge's carriers at 300 K", "program": "The DFT code and BoltzTraP2 26.3.1", "known_error": "We have no test on bands as narrow as its holes', whose masses depend strongly on the functional, and whose real carriers often hop as small polarons, while in our tests the electrons' masses of 12 semiconductors were 8% off HSE06's."}, "notes": ["A carrier's mass is the harmonic mean over directions.", "The distance to the next band is the least at one k-point, among the states within 0.1 eV of the edge.", "Coordinates of k are in the reciprocal axes of the conventional cell.", "The remaining notes are on the crystal's structure and ground state.", "r²SCAN puts Cu's and Ag's filled d levels too high, so such a compound's gap is typically 1 to 2 eV too narrow, and can close."], "caution": "Some of these results are doubtful; see the notes after them.", "values": {"electron_mass_mₑ": 0.63, "electron_masses_by_direction_mₑ": {"at 7° from a": 0.52, "along b": 0.68, "at 7° from the normal to the ab plane": 0.72}, "electron_density_of_states_mass_mₑ": 0.62, "effective_density_of_conduction_states_at_300_K_per_cm3": 1.2e+19, "conduction_bottom_at": "Γ", "distance_to_the_next_conduction_band_eV": 2.14, "hole_mass_mₑ": 5.5, "hole_masses_by_direction_mₑ": {"at 3° from c": 3.4, "along b": 5.0, "at 3° from the normal to the bc plane": 22}, "hole_density_of_states_mass_mₑ": 14, "effective_density_of_valence_states_at_300_K_per_cm3": 1.3e+21, "valence_top_at": "near k = (0.41, 0.1, −0.04)", "distance_to_the_next_valence_band_eV": 0.0}, "structure": {"cell": {"a": 7.295, "b": 5.592, "c": 7.894, "beta": 112.22}, "sites": [["Ag", "2a", 0, 0, 0], ["Ag", "4e", 0.1524, 0.0109, 0.675], ["La", "2d", 0.5, 0, 0.5], ["F", "4e", 0.162, 0.1633, 0.3705], ["F", "4e", 0.239, 0.707, 0.4529], ["F", "4e", 0.4461, 0.2356, 0.2191]], "relaxed_in": "r²SCAN", "starting_structure": "a calculated one from the Alexandria database"}, "ground_state": {"method": "r²SCAN", "program": "dft", "energy_above_hull_meV_per_atom": 98, "magnetic_order": "none"}, "notes_on_the_results": {"notes": ["The valence band comes within 0.02 eV of its top at Γ too.", "HSE06 puts a band edge in another valley, so the masses may differ from these.", "The remaining notes are on the crystal's structure and ground state.", "The crystal's relaxation moved far from the starting structure."]}, "run_times": {"this_property": ["r²SCAN single point with band energies, 5 runs (20 atoms, 36 k-points): from 8 s (bands at 56 k-points) to 27 s (bands at 320 k-points) on 16 vCPUs, summing to 99 s.", "r²SCAN single point with band energies (20 atoms, 36 k-points, bands at 1 k-point): 10 s on 4 vCPUs (AMD EPYC).", "BoltzTraP2, band interpolation and Boltzmann transport (20 atoms, 9 bands, 557 irreducible k-points): 7 s on 4 vCPUs (AMD EPYC).", "Together these used 28 vCPU-minutes."]}}